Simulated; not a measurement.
{"material": "amorphous Sr₀.₆Nd₀.₄O₁.₂ on 4H-SiC", "family": "amorphous insulators on GaN and silicon carbide", "design": {"channel": "4H-SiC", "host": "Sr", "guest": "Nd", "share": 0.4, "nitrogen": 0}, "what": "one cell of amorphous Sr₀.₆Nd₀.₄O₁.₂", "formula": "Nd18Sr27O54", "method": "Quenched from the melt with the learned potential PET-MAD, which also gave the vibrations, and relaxed with its cell in r²SCAN (our DFT code). The gap with vibrations is from one snapshot, so its difference from the gap at rest is noisy. A gap is at Γ. It passes over one filled level for every 20 anions, and up to as many empty ones that are spread over fewer than ten atoms. The optical permittivity is from r²SCAN in VASP.", "check_against_measurements": {"summary": "Barriers for holes were compared with 18 photoemission values from three groups, mostly of simple oxides on GaN. A change of insulator within one group's values was 0.63 eV off, against 1.03 eV for predicting no change, but among the metal oxides alone it was hardly better than predicting no change. Barriers for electrons failed the same check (1.6 eV off, no better than no change), and oxynitrides, the interface's own dipole and the other properties are unchecked.", "properties": {"barrier for holes": {"bar": "missed, with an error in a change of 0.63 eV, where 0.5 was allowed and predicting no change gives 1.03", "least_change_taken_as_resolved": "0.65 eV"}}, "failed": {"barrier for electrons": "an error in a change of 1.63 eV, against a bar of 0.50 and 1.60 for predicting no change"}}, "known_limit": "Against 12 measured cases on GaN and SiC, ten of this method's conduction edges were within about 0.8 eV, as often high as low. MgO's was about 3 eV too low, and that of an oxide of Al and Ti 1.5 eV too high. So a change in the barrier for electrons between insulators was no better than predicting none. Where our DFT code holds a lanthanide's 4f shell in the core, it uses pslibrary's PAW files with an added f projector. That projector was set by agreement with VASP, so a repeat in VASP isn't wholly independent.", "caveats": ["The learned potential treated Nd as La. DFT has Nd with its 4f shell in the core, so the edges leave out any 4f levels.", "By our own rule, a cell is partly crystallised if its cations' strongest Bragg peak is over half a perfect crystal's. Glassy ones have 0.15 to 0.4 of it, and some lie between.", "The hybrid's gaps of these glasses can miss those of real films by about 2 eV either way. Silica's is 9.9 eV against a measured 8.9 (Afanas'ev and Stesmans, 2000), and MgO's barriers on GaN are 2.3 eV for holes and 0.1 for electrons, against a measured 1.2 and 2.8 (Supardan and colleagues, 2019)."], "quench_ps": 13.8, "partly_crystallised": false, "density_g_cm3": 4.7, "optical_permittivity_zz": 3.36, "gap_ev": {"r2scan": 2.484, "hse06": 3.412, "dielectric_dependent_pbe0": 4.516, "dielectric_dependent_pbe0_with_vibrations": 4.245}, "cations": {"Nd": {"anions_around": 5.222, "median_bond_angstrom": 2.369}, "Sr": {"anions_around": 5.111, "median_bond_angstrom": 2.511}}, "largest_force_left_ev_angstrom": 0.046, "structure_from_learned_potential": {"lattice_angstrom": [[12.812, 0.0, 0.0], [0.0, 12.812, 0.0], [0.0, 0.0, 12.812]], "sites_fractional": [["O", 0.3147, 0.2819, 0.0765], ["Nd", 0.4699, 0.0406, 0.9541], ["Nd", 0.3831, 0.6275, 0.3175], ["O", 0.9535, 0.7629, 0.9819], ["O", 0.6983, 0.5835, 0.5915], ["Sr", 0.6345, 0.7941, 0.1359], ["O", 0.4546, 0.3827, 0.542], ["Nd", 0.8911, 0.6085, 0.5378], ["Sr", 0.805, 0.6276, 0.9907], ["O", 0.2065, 0.8586, 0.0736], ["Sr", 0.8443, 0.4086, 0.2774], ["O", 0.9318, 0.0367, 0.2723], ["Sr", 0.8164, 0.9297, 0.3801], ["O", 0.3456, 0.6152, 0.9741], ["O", 0.7907, 0.8481, 0.2086], ["Nd", 0.6002, 0.0284, 0.6247], ["O", 0.8307, 0.3025, 0.0922], ["O", 0.2845, 0.0868, 0.9561], ["Sr", 0.6829, 0.2891, 0.9788], ["O", 0.1264, 0.0031, 0.7521], ["Sr", 0.5962, 0.7731, 0.8463], ["Nd", 0.196, 0.858, 0.2635], ["O", 0.6136, 0.6468, 0.0024], ["O", 0.4316, 0.0111, 0.5484], ["Sr", 0.2661, 0.471, 0.0796], ["O", 0.0445, 0.5989, 0.6328], ["O", 0.5542, 0.1657, 0.0457], ["O", 0.0918, 0.5345, 0.1241], ["Sr", 0.0754, 0.4793, 0.7874], ["Sr", 0.3155, 0.3686, 0.3832], ["Nd", 0.1119, 0.6922, 0.0424], ["Sr", 0.8762, 0.6899, 0.2683], ["O", 0.4761, 0.6525, 0.4728], ["O", 0.0455, 0.7659, 0.2222], ["O", 0.0396, 0.0476, 0.0374], ["O", 0.5695, 0.8555, 0.6685], ["O", 0.3324, 0.8617, 0.8827], ["Nd", 0.959, 0.7095, 0.7967], ["O", 0.5361, 0.686, 0.2475], ["O", 0.5566, 0.4004, 0.0518], ["O", 0.2961, 0.5583, 0.6662], ["Sr", 0.4279, 0.8226, 0.533], ["Nd", 0.2744, 0.2652, 0.8923], ["O", 0.6447, 0.2165, 0.5812], ["Sr", 0.9939, 0.4003, 0.0402], ["Sr", 0.14, 0.1647, 0.642], ["Nd", 0.5024, 0.5099, 0.913], ["O", 0.487, 0.6384, 0.7898], ["Sr", 0.6127, 0.528, 0.1704], ["Sr", 0.0455, 0.1565, 0.376], ["O", 0.2731, 0.6903, 0.1845], ["Nd", 0.7678, 0.4966, 0.7436], ["O", 0.1288, 0.3476, 0.6719], ["O", 0.7961, 0.5638, 0.1656], ["Sr", 0.7352, 0.7842, 0.6193], ["Sr", 0.9461, 0.8974, 0.1232], ["O", 0.3923, 0.386, 0.8171], ["O", 0.7722, 0.6871, 0.7972], ["O", 0.4569, 0.2348, 0.3395], ["O", 0.9561, 0.5485, 0.3846], ["Sr", 0.5199, 0.2646, 0.729], ["Nd", 0.1603, 0.9631, 0.9234], ["O", 0.9172, 0.2942, 0.4039], ["Sr", 0.949, 0.9725, 0.6514], ["O", 0.1293, 0.667, 0.8601], ["Nd", 0.1986, 0.6602, 0.5547], ["O", 0.7643, 0.9735, 0.5671], ["Sr", 0.5019, 0.5563, 0.6244], ["Nd", 0.4679, 0.2853, 0.1576], ["Sr", 0.0471, 0.4017, 0.5046], ["Nd", 0.2983, 0.3761, 0.6457], ["Nd", 0.9173, 0.1512, 0.1358], ["Nd", 0.3064, 0.6924, 0.7982], ["O", 0.2084, 0.2405, 0.47], ["O", 0.2885, 0.7961, 0.6488], ["O", 0.2221, 0.0349, 0.2898], ["Sr", 0.1945, 0.1391, 0.1316], ["Nd", 0.5843, 0.3122, 0.4416], ["O", 0.9841, 0.1186, 0.5528], ["O", 0.2098, 0.5113, 0.4394], ["Sr", 0.6476, 0.6223, 0.4075], ["O", 0.5258, 0.8808, 0.0128], ["O", 0.6376, 0.3951, 0.8195], ["O", 0.9085, 0.5159, 0.8741], ["O", 0.2582, 0.7549, 0.4005], ["Nd", 0.3746, 0.7746, 0.047], ["Sr", 0.8418, 0.2412, 0.5605], ["O", 0.1482, 0.3797, 0.9354], ["O", 0.8781, 0.4278, 0.6201], ["O", 0.3168, 0.2007, 0.7183], ["Sr", 0.1172, 0.5949, 0.2968], ["O", 0.6618, 0.4381, 0.3411], ["O", 0.389, 0.4579, 0.2329], ["Sr", 0.3312, 0.9856, 0.7179], ["Sr", 0.3386, 0.1081, 0.419], ["O", 0.0492, 0.2485, 0.179], ["O", 0.5271, 0.0816, 0.791], ["O", 0.7977, 0.738, 0.4354], ["O", 0.9251, 0.7888, 0.6456]]}, "structure_after_r2scan": {"lattice_angstrom": [[12.725, -0.149, -0.122], [-0.149, 12.603, 0.033], [-0.122, 0.033, 12.838]], "sites_fractional": [["O", 0.3147, 0.2876, 0.0746], ["Nd", 0.4694, 0.0396, 0.9523], ["Nd", 0.3779, 0.6299, 0.3189], ["O", 0.9434, 0.7624, 0.9909], ["O", 0.6988, 0.5833, 0.5957], ["Sr", 0.6334, 0.7973, 0.141], ["O", 0.4525, 0.3741, 0.5466], ["Nd", 0.8942, 0.6116, 0.5396], ["Sr", 0.7923, 0.6149, 0.0004], ["O", 0.2083, 0.8587, 0.071], ["Sr", 0.8377, 0.4117, 0.2777], ["O", 0.9271, 0.0499, 0.2644], ["Sr", 0.8156, 0.9447, 0.385], ["O", 0.3475, 0.6103, 0.97], ["O", 0.789, 0.8593, 0.2171], ["Nd", 0.605, 0.03, 0.6352], ["O", 0.8335, 0.3039, 0.0799], ["O", 0.2892, 0.0868, 0.9536], ["Sr", 0.6754, 0.2839, 0.9778], ["O", 0.1264, 0.9931, 0.7491], ["Sr", 0.5911, 0.7763, 0.8518], ["Nd", 0.202, 0.8547, 0.2578], ["O", 0.6042, 0.6474, 0.0081], ["O", 0.4414, 0.0141, 0.5524], ["Sr", 0.2654, 0.4763, 0.0838], ["O", 0.0618, 0.5914, 0.5993], ["O", 0.545, 0.1627, 0.0531], ["O", 0.0847, 0.5349, 0.1161], ["Sr", 0.0743, 0.481, 0.7665], ["Sr", 0.3221, 0.3673, 0.3817], ["Nd", 0.1058, 0.6973, 0.0443], ["Sr", 0.871, 0.6996, 0.2772], ["O", 0.4702, 0.6449, 0.4779], ["O", 0.0453, 0.7709, 0.2241], ["O", 0.0417, 0.0497, 0.0296], ["O", 0.569, 0.856, 0.6752], ["O", 0.3309, 0.8586, 0.8811], ["Nd", 0.9482, 0.7059, 0.818], ["O", 0.5302, 0.6956, 0.2552], ["O", 0.558, 0.3997, 0.0528], ["O", 0.2894, 0.5489, 0.6708], ["Sr", 0.435, 0.8224, 0.5331], ["Nd", 0.2793, 0.268, 0.8938], ["O", 0.652, 0.2161, 0.5817], ["Sr", 0.9979, 0.3992, 0.0219], ["Sr", 0.1405, 0.1578, 0.6364], ["Nd", 0.5012, 0.5113, 0.9135], ["O", 0.481, 0.6409, 0.79], ["Sr", 0.5937, 0.5308, 0.1782], ["Sr", 0.0479, 0.1611, 0.3708], ["O", 0.2679, 0.6853, 0.1799], ["Nd", 0.7665, 0.502, 0.7448], ["O", 0.1243, 0.341, 0.6607], ["O", 0.7779, 0.5746, 0.1795], ["Sr", 0.7314, 0.781, 0.6254], ["Sr", 0.9437, 0.9029, 0.1269], ["O", 0.3962, 0.3847, 0.8141], ["O", 0.7607, 0.6838, 0.811], ["O", 0.4583, 0.2313, 0.335], ["O", 0.948, 0.5521, 0.3819], ["Sr", 0.5236, 0.2658, 0.7276], ["Nd", 0.1639, 0.9629, 0.9217], ["O", 0.9219, 0.2988, 0.4057], ["Sr", 0.9549, 0.9563, 0.6472], ["O", 0.1255, 0.6746, 0.8655], ["Nd", 0.2162, 0.655, 0.5453], ["O", 0.7651, 0.9728, 0.5772], ["Sr", 0.5003, 0.5515, 0.631], ["Nd", 0.4674, 0.2852, 0.1574], ["Sr", 0.0512, 0.412, 0.4983], ["Nd", 0.2984, 0.3656, 0.6482], ["Nd", 0.9298, 0.1584, 0.1258], ["Nd", 0.3014, 0.6865, 0.7973], ["O", 0.2173, 0.2369, 0.4722], ["O", 0.2948, 0.7915, 0.6476], ["O", 0.2239, 0.0325, 0.2859], ["Sr", 0.2001, 0.1364, 0.1282], ["Nd", 0.5792, 0.3082, 0.4461], ["O", 0.9846, 0.104, 0.5414], ["O", 0.2243, 0.5194, 0.4181], ["Sr", 0.6448, 0.62, 0.412], ["O", 0.5198, 0.8828, 0.0199], ["O", 0.6366, 0.4039, 0.8221], ["O", 0.9124, 0.5253, 0.8689], ["O", 0.2702, 0.7638, 0.397], ["Nd", 0.3711, 0.772, 0.0427], ["Sr", 0.8495, 0.2405, 0.5616], ["O", 0.1482, 0.3775, 0.9177], ["O", 0.8855, 0.4377, 0.6293], ["O", 0.3152, 0.1946, 0.7238], ["Sr", 0.1071, 0.5928, 0.2896], ["O", 0.6581, 0.4327, 0.3475], ["O", 0.3989, 0.4623, 0.233], ["Sr", 0.3288, 0.9763, 0.7159], ["Sr", 0.3421, 0.1026, 0.4188], ["O", 0.062, 0.2543, 0.1752], ["O", 0.5488, 0.0875, 0.8008], ["O", 0.7955, 0.7444, 0.442], ["O", 0.9201, 0.7692, 0.6552]]}, "run_times": ["r²SCAN and HSE06 on the channel's crystal in our DFT code (8 atoms): 8 s on 16 vCPUs (Intel Xeon).", "melt, quench and vibrations of the glass with PET-MAD, 6 runs (99 atoms): 884 to 2,202 s each on 4 vCPUs (AMD EPYC, Intel Xeon).", "r²SCAN relaxation of the glass in our DFT code, 6 runs (99 atoms): 214 to 809 s each on 16 vCPUs (Intel Xeon).", "levels of the glass in our DFT code, once with HSE06 and twice with dielectric-dependent PBE0, 6 runs (99 atoms): 488 to 897 s each on 16 vCPUs (Intel Xeon).", "melt and quench of the insulator on the channel with PET-MAD, 10 runs (268 atoms): 510 to 2,412 s each on 16 vCPUs (AMD EPYC, Intel Xeon).", "r²SCAN relaxation of the stack in our DFT code, 10 runs (364 atoms): 278 to 794 s each on 16 vCPUs (Intel Xeon)."]}